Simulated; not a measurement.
{"formula": "Ca3Ni3Ga", "space_group": "Cmcm", "property": "relaxed structure and formation energy", "method": {"name": "r²SCAN", "program": "dft", "known_error": "On alloys and other crystals with few anions or none in our tests, it missed measured formation enthalpies by 0.05 eV per atom and volumes by 1.5% on average. Its competing phases and elements may have used any of our builds. Put on one zero, their energies agreed within 0.13 meV per atom in nine of ten, but about one magnetic run in fifty ended in another state."}, "notes": ["A learned potential took the relaxation's first steps, and DFT finished it. No distortion of lower symmetry was looked for, except any that an order of spins or orbitals brings, so the crystal may be unstable against one.", "The hull is built from a list of measured and predicted phases of these elements, in the same method. Most of those were relaxed by a learned potential and then loosely by DFT, which in a few left the potential's cell as it was.", "In our tests the cohesive energies of 22 transition metals missed by 0.4 eV per atom on average, and a compound carries its elements' errors in proportion.", "The states at the Fermi level are averaged over about 0.1 eV.", "A label such as Ca1 counts that element's sites, in the structure's order.", "The formation energy is relative to fcc Ca, ferromagnetic fcc Ni and α-Ga.", "Our list of phases has no other structure of this formula, so none was compared."], "structure": {"cell": {"a": 4.108, "b": 10.451, "c": 12.929}, "sites": [["Ca", "4c", 0, 0.0097, 0.25], ["Ca", "8f", 0, 0.276, 0.6061], ["Ni", "4c", 0, 0.3284, 0.25], ["Ni", "8f", 0, 0.4352, 0.0856], ["Ga", "4a", 0, 0, 0]], "relaxed_in": "r²SCAN", "before_relaxation": {"source": "a calculated one from the Alexandria database", "space_group": "Cmcm", "cell": {"a": 4.078, "b": 10.582, "c": 13.168}, "sites": [["Ca", "4c", 0, 0.0058, 0.25], ["Ca", "8f", 0, 0.2791, 0.6064], ["Ni", "4c", 0, 0.3213, 0.25], ["Ni", "8f", 0, 0.4315, 0.0867], ["Ga", "4a", 0, 0, 0]]}}, "values": {"formation_energy_eV_per_atom": -0.255, "energy_above_hull_meV_per_atom": 16, "cohesive_energy_eV_per_atom": 3.55, "band_gap_eV": 0.0, "states_at_fermi_level_per_eV_per_atom": 0.52, "unenhanced_sommerfeld_coefficient_mJ_per_K2_per_mol_of_atoms": 1.22, "density_g_per_cm3": 4.38, "volume_Å3_per_atom": 19.82, "magnetic_order": "none", "dimensions_of_bonding": 3, "is_polar": false, "nearest_neighbours_Å": {"Ni–Ni": 2.4, "Ni–Ga": 2.43, "Ca–Ni": 2.79}, "neighbours": {"Ca1": "7 Ni (2 at 2.79, 4 at 3.06 and 1 at 3.33 Å), 2 Ga at 3.23 Å and 6 Ca (2 at 3.52 and 4 at 3.56 Å)", "Ca2": "6 Ni (2 at 2.98, 1 at 2.99 and 3 at 3.03 Å), 3 Ga (1 at 3.19 and 2 at 3.40 Å) and 6 Ca at 3.47 to 3.72 Å", "Ni1": "2 Ni at 2.40 Å (125° apart) and 7 Ca (2 at 2.79, 4 at 2.98 and 1 at 3.33 Å)", "Ni2": "2 Ni at 2.40 and 2.60 Å, 2 Ga at 2.43 Å and 6 Ca (1 at 2.99, 3 at 3.03 and 2 at 3.06 Å)", "Ga": "4 Ni at 2.43 Å and 8 Ca (2 at 3.19, 2 at 3.23 and 4 at 3.40 Å) [icosahedron]"}, "lowest_mixture_of_other_formulas": [{"formula": "Ca2Ni2Ga", "space_group": "C2/c", "share_of_atoms": 0.714, "formation_energy_eV_per_atom": -0.335, "structure_is_by_analogy": true}, {"formula": "CaNi", "space_group": "R-3m", "share_of_atoms": 0.286, "formation_energy_eV_per_atom": -0.114, "structure_is_from": "Alexandria"}], "energy_above_that_mixture_meV_per_atom": 16}, "notes_on_the_results": {"notes": ["The relaxed crystal is itself among the listed phases, one from Alexandria.", "No lower state came from starting with parallel or opposed spins."]}, "run_times": {"relaxation_and_ground_state": ["The learned potential PET-OMat, first guess at the structure, which DFT may not use (14 atoms): 7 s on 4 vCPUs (Intel Xeon).", "r²SCAN single point, 2 runs (14 atoms): 19 s (180 k-points, light settings) and 24 s (40 k-points, spin-polarised) on 4 vCPUs (AMD EPYC).", "r²SCAN single point, 9 runs: from 13 s (14 atoms, 324 k-points) to 29 s (28 atoms, 90 k-points, spin-polarised, light settings) on 16 vCPUs (AMD EPYC), summing to 3.0 min.", "r²SCAN relaxation (14 atoms, 180 k-points, 5 steps): 17 s on 16 vCPUs (AMD EPYC).", "r²SCAN single point with band energies (14 atoms, 160 k-points, bands at 147 k-points): 24 s on 16 vCPUs (AMD EPYC).", "Together these used 62 vCPU-minutes."]}}